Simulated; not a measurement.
{"formula": "Lu2SiO5", "space_group": "C2/c", "property": "point defect", "of": {"defect": "Cl on O's site", "site": ["O", "8f", 0.0177, 0.0969, 0.8976]}, "method": {"name": "HSE06 supercell at one k-point, with the atoms held where r²SCAN left them after a search in PBEsol, and corrected for its size", "program": "VASP 6.6.1, with our DFT code for the band gap and the permittivities, and pydefect 0.10.1 for the correction"}, "notes": ["Only the nearest neighbours are listed, so longer bonds may be left out.", "The remaining notes are on the crystal's structure and ground state.", "The gap in r²SCAN is typically 20 to 30% too narrow, by our tests."], "caution": "Some of these results are doubtful; see the notes after them.", "structure": {"cell": {"a": 14.256, "b": 6.641, "c": 10.225, "beta": 122.16}, "sites": [["Lu", "8f", 0.0371, 0.2438, 0.4675], ["Lu", "8f", 0.1408, 0.1225, 0.8371], ["Si", "8f", 0.1823, 0.4076, 0.3067], ["O", "8f", 0.0177, 0.0969, 0.8976], ["O", "8f", 0.0889, 0.4918, 0.1367], ["O", "8f", 0.1203, 0.2108, 0.325], ["O", "8f", 0.2018, 0.1502, 0.6769], ["O", "8f", 0.202, 0.4281, 0.9367]], "relaxed_in": "r²SCAN", "starting_structure": "a measured one from the Crystallography Open Database"}, "values": {"host_band_gap_eV": 6.25, "stable_charges": null, "transition_levels": [{"charges": "+1/-1", "above_valence_band_eV": null, "below_conduction_band_eV": null}]}, "ground_state": {"method": "r²SCAN", "program": "our DFT code", "energy_above_hull_meV_per_atom": 0, "magnetic_order": "none"}, "notes_on_the_results": {"notes": ["Charges from +1 to −1 were calculated, in a supercell of 96 atoms whose images lie 10.2 Å apart. There, at one mean-value k-point, away from Γ, VASP relaxed 13 defect structures with PBEsol, and then, with r²SCAN, the best at each charge that the defect held. A relaxation stops, often at its first step in the second functional, once it is predicted to gain under 4 meV more in the first or 8 meV in the second, and that gain is counted. One that runs out of steps may have up to 50 meV left. The size correction (after Kumagai and Oba) uses a static permittivity of 9.4 to 12.2 by axis. Of three sites it is on the one that is lowest at a charge of +1, by 1.14 and 1.44 eV in PBEsol. Its other charges were started only there, and on another site its levels may differ. Of the five sites that O has, only three were calculated.", "VASP then ran HSE06 on four of the defect's structures and on the perfect cell, with the atoms held. Those are the states that were stable in r²SCAN or might become so, and the hybrid hasn't tested any other charge. The valence-band top is the perfect cell's highest level, moved by r²SCAN's step from its k-point to the true top, and the gap of 6.3 eV is HSE06's by our DFT code.", "As the Fermi level rises through the gap, the defect's charge seems to go from +1 to −1. (+1/−1) isn't settled: at a charge of 0, the study in r²SCAN, with self-interaction taken out, traps its electron, and the hybrid binds it less than that study does, and by under 0.6 eV if at all, on a structure from that study. Whatever that state's energy, the charges +1 and −1 cross 5.81 eV above the valence-band top and 0.45 eV below the conduction-band bottom, so the donor level is at least that deep. The charge of −1 may not be stable at all, since the state at a charge of 0 may lie lower.", "Counting from the valence-band top, the study from r²SCAN's energies, in the same gap, has (+1/0) at 5.45 eV; (0/−1) unsettled at 6.01 eV. That study's energy at a charge of 0 isn't plain r²SCAN's, whose self-interaction tends to spread a carrier. The trapped electron's energy is taken from its orbital, as calculated in the same structure without that carrier. Not all of that study's levels are settled.", "At a charge of +1, it has 4 Lu at 2.56 to 2.79 Å and 7 O at 2.85 to 3.10 Å, where O had 4 Lu at 2.15 to 2.34 Å and 6 O at 2.72 to 3.12 Å, and lies 0.5 Å off the site. At a charge of −1, it has 4 Lu at 2.57 to 2.80 Å and 8 O at 2.90 to 3.11 Å, where O had 4 Lu at 2.15 to 2.34 Å and 6 O at 2.72 to 3.12 Å, and lies 0.6 Å off the site, and one O atom has moved 1.3 Å towards the defect's site.", "With self-interaction taken out, the study in r²SCAN traps an electron 0.80 eV from the conduction-band bottom, at a charge of 0. Methods can differ by half an eV or more on such a carrier, even on one structure.", "At a charge of −1 the extra electrons spread widely from each of the search's usual starting structures that settled in PBEsol, whose conduction band lies too low. So four distorted starting structures were relaxed again at a k-point where that band lies 0.77 eV higher. The lowest structure that kept those electrons localised was relaxed in r²SCAN at the usual k-point, and kept them there too.", "These further numbers aren't settled. A state at a charge of 0 isn't counted, since a carrier is bound less than in r²SCAN with its self-interaction taken out. If it is counted, then by HSE06's own states, at +1, 0 and −1, the metastable (+1/0) lies 0.38 eV below the conduction-band bottom.", "HSE06 often makes so wide a gap too narrow, by a few tenths of an eV or, in the widest, by over 2 eV, so levels may lie further from one edge or both than is given, and one just inside the true gap may be missed.", "The remaining notes are on the crystal's structure and ground state.", "An estimate puts this formula's other structure higher. It rests on a stored DFT result in our DFT code's r²SCAN."], "on_the_method": {"known_error": "Twenty donors' levels were 0.13 eV from measured ones on average, but the eight deeper than 0.1 eV were 0.3 off and the worst 1.2."}}, "run_times": {"this_property": ["Our DFT code, r²SCAN single point (32 atoms, 30 k-points): 24 s on 4 vCPUs (AMD EPYC).", "Our DFT code, HSE06 single point (32 atoms, 16 k-points): 1.9 min on 16 vCPUs (AMD EPYC).", "Our DFT code, r²SCAN single point with band energies (32 atoms, 60 k-points, bands at 4 k-points): 16 s on 16 vCPUs (AMD EPYC).", "Our DFT code, r²SCAN DFPT Γ-point phonons, permittivity and Born charges with their ground state (32 atoms, 30 k-points, further k-points of its own for the field's response): 1.9 min on 16 vCPUs (AMD EPYC).", "pydefect, finite-size charge corrections, 23 runs: 2 to 5 s each on 4 vCPUs, summing to 64 s.", "Its runs, timed or not, include those on the perfect crystal, and the semilocal search for the defect's structures."]}}